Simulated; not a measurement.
{"subject": "GaAs with Ge on 6.25% of the As sites (1.4×10²¹ cm⁻³)", "series": ["Dopants on 6.25% of the As sites of GaAs (1.4×10²¹ cm⁻³)", "Ge on As in GaAs"], "host": {"name": "GaAs", "space_group": "F-43m", "conventional_vectors_ang": {"a": [5.668, 0.0, 0.0], "b": [0.0, 5.668, 0.0], "c": [0.0, 0.0, 5.668]}, "about": "Its lattice was relaxed beforehand in our DFT code, with r²SCAN.", "conduction_edge_at": "Γ", "valence_edge_at": "Γ"}, "cell": {"about": "One neutral dopant in a periodic cell with the undoped lattice, so the dopants form an ordered array, all of them substitutional, with no pairs, clusters or compensating defects. It doesn't show whether so much can be dissolved, or how much of it would be active in a real sample. In particular, one neutral dopant can't form a negative DX centre by taking another's electron.", "formula": "Ga16As15Ge", "nearest_dopants_apart_ang": 9.8, "vectors_ang": [[-5.668, 5.668, 5.668], [5.668, -5.668, 5.668], [5.668, 5.668, -5.668]]}, "structure": {"method": "r²SCAN in VASP 6.6.1 (our patched build), on a k-mesh of 3×3×3, through Γ, with our own optimiser. PBEsol first relaxed 6 starts with no symmetry in a cell of 64 atoms: the dopant on its site, with its neighbours moved out or in, with a bond broken in either of two ways, and shaken. r²SCAN then relaxed the lowest few there, each with the symmetry that it nearly had, and the best once more with no symmetry and a bond stretched. The lowest, and up to three others that might be lower at this concentration, were then relaxed in this cell. A form with less symmetry is taken only if it's lower by about 0.03 eV. In r²SCAN, a dopant whose valence differs from the replaced atom's began with a moment, and unless one is given lost it, or was lower without it. A hybrid's own relaxation, which wasn't run, might trap a carrier that this leaves free.", "site": "As site, beside 4 Ga", "point_group": "-43m", "keeps_the_site's_symmetry": true, "dopant's_move_ang": 0.0, "bonds_ang": ["Ga 2.419", "Ga 2.419", "Ga 2.419", "Ga 2.419"], "the_replaced_atom's_bonds_ang": ["Ga 2.454", "Ga 2.454", "Ga 2.454", "Ga 2.454"], "atoms_near_the_dopant_ang": ["Ge 0.000 0.000 0.000", "Ga -1.396 -1.396 -1.397", "Ga 1.396 1.396 -1.396", "Ga 1.397 -1.397 1.396", "Ga -1.396 1.396 1.396", "As 0.009 -2.837 2.837", "As 0.009 2.837 -2.837", "As -2.837 0.009 2.837", "As 2.837 2.837 -0.009", "As 2.837 -0.009 2.837", "As -2.837 2.837 0.009", "As -0.009 2.837 2.837", "As -0.009 -2.837 -2.837", "As 2.837 0.009 -2.837", "As 2.837 -2.837 0.009", "As -2.837 -0.009 -2.837", "As -2.837 -2.837 -0.009"]}, "lattice_strain": {"method": "r²SCAN in VASP 6.6.1 (our patched build): the doped cell's stress, less the undoped cell's and corrected for the plane waves' cutoff and the forces left on its atoms, over the host's stiffness. This is the strain that would free the cell, to first order, averaged over the dopant's orientations. It includes the free carriers' own effect. The bands below are at the undoped lattice, and the gap's further change is the undoped host's under this strain, in r²SCAN.", "known_error": "Against measured lattices, for 17 dopants in Si, Ge, diamond, GaAs, GaSb and two oxides, the median error in the strain over the dopants' density was 0.25 Å³, or 9%, with every sign right, which passed our check. In those oxides, Nb's in SrTiO₃ was 1% too large, and Sn's in In₂O₃ 37% too small. It has no layered host.", "mean_linear_strain_percent": 0.041, "linear_strain_over_the_dopants'_density_ang3": 0.3, "gap's_further_change_eV": -0.01}, "bands": {"method": "Each method is a self-consistent run in VASP 6.6.1 (our patched build) on the structure above, with a Gaussian smearing of 0.08 eV and no spin–orbit coupling. Our own script unfolds its orbitals by projecting them on the host's Bloch states. A doped cell's band edge is where most of the weight of the host's edge state has gone, so the dopant's own states may lie in the gap beyond it. Where the dopant splits degenerate states, an edge or valley is the mean of those that fold onto one k-point of the cell. Changes are from the same cell with no dopant, and an edge's own shift is against the mean potential at the cores of the host's atoms beyond the dopant's neighbours. A share on an atom is that of the weight within all the atoms' spheres. Carriers count as free where over half of their orbital (or 35%, if that gives a whole number of them) lies on the host's few states nearest the edge, or nearly all on its nearest dozen, and the edge itself holds some. Two filled orbitals that share one such state evenly count as one. The plane waves reach 430 eV, with the PAW files As_GW, Ga_d_GW and Ge_d_GW. The undoped host's Fermi surface for that many carriers comes from fine k-meshes of its primitive cell, in the same method, at 0 K, and gives the rigid bands' values. The unfolded band's shift and slope at 4 pairs of k-points then give the values with the dopant, and those with the same carriers in a uniform background in its place. Those points lie away from the array's Bragg planes, on HSE06's surface for the nearest of 0.5, 1, 2 or 3 carriers in the cell. An ordered array also slows an orbital just by mixing in the host's states that it folds nearby, as a random alloy wouldn't. So the slope is divided by that which the same mixture of up to 14 of the nearest would have in the rigid bands. The Fermi level and the edges keep the array's repulsion between those states, except among nearly level ones, whose mean is taken. The optical mass is ne²/ε₀ωp², with ωp unscreened, so a measured plasma edge lies lower by about √ε∞. It has no enhancement by phonons. None of these functionals has the carriers' dynamical screening, which narrows a real doped crystal's gap, and only the hybrid has part of their exchange. The absorption edge is the lowest vertical transition that the carriers don't block, whether or not it's allowed, with no excitons or band tails. The band that holds no carriers is taken to shift as its edge does. The array folds host states near the valence edge onto each other, and the dopant's self-consistent potential mixes them. The scattering potential is the root-mean-square matrix element between those that first become nearly level, about 0.29 eV from the edge and 0.78 Å⁻¹ apart, times the cell's volume. Where a second band is nearly level at the same wavevector, the mean includes the element with it too, which may be zero by symmetry. In the Born approximation the rate of scattering between them goes as its square. It isn't a mobility, and says nothing of scattering between other states. It's left out where the dopant mixes them strongly with further levels.", "known_error": "The masses missed our check against measured plasma energies: for 10 pairs of host and dopant, HSE06's median error was 32%, and the meta-GGAs' 19 to 34%. In HSE06, Mo in In₂O₃ got no mass, and counts as a miss. P in Ge was within 1%, Sn in In₂O₃ about 10% too light, C in GaAs 45% too heavy, and Nb in SrTiO₃ 65% too light. Two labs' masses for Al in ZnO themselves differ by a factor of 1.8. The rise of the absorption edge, or of the Fermi level over the valence edge, missed our check: for 10 donors in oxides and GaN, HSE06's was always above the measured one, by a median of 0.24 eV, or 82%, and the meta-GGAs' by 0.23 to 0.29 eV. It had the right order in 39 of the 41 pairs of one lab's samples that differ by over 0.05 eV. The gap's narrowing by carriers missed our check: for Si in β-Ga₂O₃ and Zn in GaAs, HSE06 gave only about 12% of that inferred from measurements, and the meta-GGAs about 5%. In our tests on F in ZnO and Al in Si, a cutoff of 620 eV with finer grids moved the meta-GGAs' change of gap, Fermi level and mass by at most 1%. For Al in 54 atoms of Si, a finer k-mesh moved HSE06's by 3%, 1% and under 1%. The array's shape matters. For 147 dopants in two shapes of cell, scaled to one concentration, r²SCAN's change of gap differed by a median of 0.012 eV (28% of it), and for one in ten by over 0.04 eV, or more than its own size. Between two shapes of cell, for 120 donors and acceptors in r²SCAN, the dopant's effect on the Fermi level differed by a median of 0.006 eV (2% of its depth), and for one in ten by over 0.04 eV (9%). Its effect on the mass differed by under 4% of the mass for nine in ten. ", "HSE06, a screened hybrid": {"k_mesh": "2×2×2, shifted off Γ", "spin": "It was run without spin.", "outcome": "Each dopant gives 1 free hole to the host's valence band, or 1.4×10²¹ cm⁻³.", "undoped_gap_eV": 1.3, "gap_change_eV": -0.076, "conduction_edge": {"shift_eV": 0.142, "weight_kept_percent": 97, "on_the_dopant_percent": 2.6}, "valence_edge": {"shift_eV": 0.218, "weight_kept_percent": 94, "on_the_dopant_percent": 9.2}, "next_valleys": [{"band": "conduction", "at": "L", "from_the_edge_when_undoped_eV": 0.414, "change_eV": -0.046}], "free_holes": {"with_the_dopant": {"fermi_level_below_the_valence_edge_eV": 0.322, "fermi_level_below_the_conduction_edge_eV": 1.547, "absorption_edge's_rise_eV": 0.523, "optical_mass_in_electron_masses": 0.407, "unscreened_plasma_energy_eV": 2.16}, "undoped_in_a_uniform_background": {"gap_change_eV": -0.024, "fermi_level_below_the_valence_edge_eV": 0.358, "absorption_edge's_rise_eV": 0.61, "optical_mass_in_electron_masses": 0.424, "unscreened_plasma_energy_eV": 2.11}, "undoped_with_rigid_bands": {"fermi_level_below_the_valence_edge_eV": 0.354, "absorption_edge's_rise_eV": 0.63, "optical_mass_in_electron_masses": 0.423, "unscreened_plasma_energy_eV": 2.11, "states_at_the_fermi_level_per_eV_cm3": 6.2e+21}}, "band_at_the_fermi_surface": {"slope_over_the_undoped_band's": 1.04, "at_each_pair_of_k_points": [1.04, 1.06, 1.04, 1.04], "with_only_the_seven_nearest_put_down_to_the_array": 1.03, "with_the_array's_own_slowing": 0.96, "weight_kept_percent": 79, "on_the_dopant_percent": 12.0, "mostly_in_its_shell": "p", "on_the_replaced_atom_when_undoped_percent": 4.4}, "scattering_potential_for_holes_eV_ang3": 110.0}, "r²SCAN, a meta-GGA": {"k_mesh": "6×6×6, shifted off Γ", "spin": "It was run without spin.", "outcome": "Each dopant gives 1 free hole to the host's valence band, or 1.4×10²¹ cm⁻³.", "gap_change_eV": -0.051, "conduction_edge": {"shift_eV": 0.155, "weight_kept_percent": 97, "on_the_dopant_percent": 2.5}, "valence_edge": {"shift_eV": 0.206, "weight_kept_percent": 93, "on_the_dopant_percent": 9.3}, "next_valleys": [{"band": "conduction", "at": "L", "from_the_edge_when_undoped_eV": 0.411, "change_eV": -0.041}], "free_holes": {"with_the_dopant": {"fermi_level_below_the_valence_edge_eV": 0.315, "fermi_level_below_the_conduction_edge_eV": 1.189, "absorption_edge's_rise_eV": 0.543, "optical_mass_in_electron_masses": 0.417, "unscreened_plasma_energy_eV": 2.13}, "undoped_in_a_uniform_background": {"gap_change_eV": 0.012, "fermi_level_below_the_valence_edge_eV": 0.346, "absorption_edge's_rise_eV": 0.636, "optical_mass_in_electron_masses": 0.434, "unscreened_plasma_energy_eV": 2.09}, "undoped_with_rigid_bands": {"fermi_level_below_the_valence_edge_eV": 0.348, "absorption_edge's_rise_eV": 0.627, "optical_mass_in_electron_masses": 0.43, "unscreened_plasma_energy_eV": 2.1, "states_at_the_fermi_level_per_eV_cm3": 6.4e+21}, "rigid_bands'_change_with_spin_orbit_coupling": {"fermi_level's_depth_eV": 0.102, "optical_mass_percent": 17}}, "band_at_the_fermi_surface": {"slope_over_the_undoped_band's": 1.03, "at_each_pair_of_k_points": [1.03, 1.04, 1.02, 1.02], "with_only_the_seven_nearest_put_down_to_the_array": 1.02, "with_the_array's_own_slowing": 0.94, "weight_kept_percent": 78, "on_the_dopant_percent": 12.0, "mostly_in_its_shell": "p", "on_the_replaced_atom_when_undoped_percent": 4.5}, "scattering_potential_for_holes_eV_ang3": 100.0}, "TASK, a meta-GGA made for band gaps": {"k_mesh": "6×6×6, shifted off Γ", "spin": "It was run without spin.", "outcome": "Each dopant gives 1 free hole to the host's valence band, or 1.4×10²¹ cm⁻³.", "gap_change_eV": -0.062, "conduction_edge": {"shift_eV": 0.177, "weight_kept_percent": 97, "on_the_dopant_percent": 2.3}, "valence_edge": {"shift_eV": 0.239, "weight_kept_percent": 93, "on_the_dopant_percent": 9.8}, "next_valleys": [{"band": "conduction", "at": "L", "from_the_edge_when_undoped_eV": 0.34, "change_eV": -0.042}], "free_holes": {"with_the_dopant": {"fermi_level_below_the_valence_edge_eV": 0.326, "fermi_level_below_the_conduction_edge_eV": 1.801, "absorption_edge's_rise_eV": 0.526, "optical_mass_in_electron_masses": 0.408, "unscreened_plasma_energy_eV": 2.15}, "undoped_in_a_uniform_background": {"gap_change_eV": 0.013, "fermi_level_below_the_valence_edge_eV": 0.362, "absorption_edge's_rise_eV": 0.637, "optical_mass_in_electron_masses": 0.424, "unscreened_plasma_energy_eV": 2.11}, "undoped_with_rigid_bands": {"fermi_level_below_the_valence_edge_eV": 0.364, "absorption_edge's_rise_eV": 0.627, "optical_mass_in_electron_masses": 0.421, "unscreened_plasma_energy_eV": 2.12, "states_at_the_fermi_level_per_eV_cm3": 6.1e+21}}, "band_at_the_fermi_surface": {"slope_over_the_undoped_band's": 1.03, "at_each_pair_of_k_points": [1.03, 1.05, 1.03, 1.02], "with_only_the_seven_nearest_put_down_to_the_array": 1.02, "with_the_array's_own_slowing": 0.94, "weight_kept_percent": 77, "on_the_dopant_percent": 13.0, "mostly_in_its_shell": "p", "on_the_replaced_atom_when_undoped_percent": 4.5}, "scattering_potential_for_holes_eV_ang3": 120.0}, "LAK, a meta-GGA made for gaps and bonding": {"k_mesh": "6×6×6, shifted off Γ", "spin": "It was run without spin.", "outcome": "Each dopant gives 1 free hole to the host's valence band, or 1.4×10²¹ cm⁻³.", "gap_change_eV": -0.08, "conduction_edge": {"shift_eV": 0.148, "weight_kept_percent": 96, "on_the_dopant_percent": 2.2}, "valence_edge": {"shift_eV": 0.227, "weight_kept_percent": 92, "on_the_dopant_percent": 9.9}, "next_valleys": [{"band": "conduction", "at": "L", "from_the_edge_when_undoped_eV": 0.276, "change_eV": -0.034}], "free_holes": {"with_the_dopant": {"fermi_level_below_the_valence_edge_eV": 0.305, "fermi_level_below_the_conduction_edge_eV": 1.63, "absorption_edge's_rise_eV": 0.483, "optical_mass_in_electron_masses": 0.434, "unscreened_plasma_energy_eV": 2.09}, "undoped_in_a_uniform_background": {"gap_change_eV": 0.001, "fermi_level_below_the_valence_edge_eV": 0.34, "absorption_edge's_rise_eV": 0.599, "optical_mass_in_electron_masses": 0.451, "unscreened_plasma_energy_eV": 2.05}, "undoped_with_rigid_bands": {"fermi_level_below_the_valence_edge_eV": 0.342, "absorption_edge's_rise_eV": 0.6, "optical_mass_in_electron_masses": 0.448, "unscreened_plasma_energy_eV": 2.06, "states_at_the_fermi_level_per_eV_cm3": 6.5e+21}}, "band_at_the_fermi_surface": {"slope_over_the_undoped_band's": 1.03, "at_each_pair_of_k_points": [1.03, 1.05, 1.03, 1.02], "with_only_the_seven_nearest_put_down_to_the_array": 1.02, "with_the_array's_own_slowing": 0.93, "weight_kept_percent": 76, "on_the_dopant_percent": 13.0, "mostly_in_its_shell": "p", "on_the_replaced_atom_when_undoped_percent": 4.4}, "scattering_potential_for_holes_eV_ang3": 110.0}, "agreement": "The methods agree on the number of free carriers. At the undoped lattice the gap narrows in HSE06, r²SCAN, TASK and LAK. Against the rigid bands', the optical mass changes by no more than 8% in HSE06, r²SCAN, TASK and LAK."}, "run_times": ["PBEsol relaxation of a doped cell in VASP, 6 runs (64 atoms): 201 to 381 s each on 8 vCPUs (AMD EPYC, Intel Xeon).", "r²SCAN relaxation of a doped cell in VASP, 3 runs (64 atoms): 1,723 to 6,807 s each on 32 vCPUs (AMD EPYC, Intel Xeon).", "r²SCAN relaxation of a doped cell in VASP (32 atoms): 461 s on 8 vCPUs (AMD EPYC).", "r²SCAN bands of the doped cell in VASP (32 atoms): 607 s on 16 vCPUs (AMD EPYC).", "r²SCAN stress of the doped cell in VASP (32 atoms): 784 s on 16 vCPUs (AMD EPYC).", "r²SCAN stress of the undoped cell in VASP (32 atoms): 564 s on 16 vCPUs (Intel Xeon).", "r²SCAN bands of the undoped cell in VASP (32 atoms): 640 s on 16 vCPUs (AMD EPYC).", "r²SCAN bands of the undoped cell with carriers in a uniform background in VASP (32 atoms): 507 s on 16 vCPUs (Intel Xeon).", "TASK bands of the doped cell in VASP (32 atoms): 977 s on 16 vCPUs (AMD EPYC).", "TASK bands of the undoped cell in VASP (32 atoms): 875 s on 16 vCPUs (AMD EPYC).", "TASK bands of the undoped cell with carriers in a uniform background in VASP (32 atoms): 579 s on 16 vCPUs (AMD EPYC).", "LAK bands of the doped cell in VASP (32 atoms): 704 s on 16 vCPUs (AMD EPYC).", "LAK bands of the undoped cell in VASP (32 atoms): 730 s on 16 vCPUs (AMD EPYC).", "LAK bands of the undoped cell with carriers in a uniform background in VASP (32 atoms): 689 s on 16 vCPUs (AMD EPYC).", "HSE06 bands of the doped cell in VASP (32 atoms): 1,442 s on 32 vCPUs (AMD EPYC).", "HSE06 bands of the undoped cell in VASP (32 atoms): 1,250 s on 32 vCPUs (AMD EPYC).", "HSE06 bands of the undoped cell with carriers in a uniform background in VASP (32 atoms): 1,615 s on 32 vCPUs (AMD EPYC)."]}